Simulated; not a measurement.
{"formula": "Ti2NiAl", "space_group": "P4/mmm", "property": "magnetic ground state among collinear orders", "method": {"name": "r²SCAN", "program": "dft", "known_error": "On metals with no moment on V to Ni or in an f shell in our tests, it told rightly whether a magnet has a net moment or is an antiferromagnet in 4 of 7, gave moments to 7 of 18 that have no magnetic order, and made weak magnets' moments several times too large. Its competing phases and elements may have used any of our builds. Put on one zero, their energies agreed within 0.13 meV per atom in nine of ten, but about one magnetic run in fifty ended in another state."}, "notes": ["The moments are spins alone, and a site's is that within a sphere whose radius is about 0.4 of its atom's shortest bond.", "The polarisation is averaged over about 0.1 eV.", "Moments that are too large can reverse the polarisation's sign, as they do in iron.", "In our tests r²SCAN made most magnetic metals' net moments too large, a few by over half. A weak moment can be several times too large, and even a large one may not be real."], "caution": "Some of these results are doubtful; see the notes after them.", "structure": {"cell": {"a": 2.765, "c": 7.705}, "sites": [["Ti", "2g", 0, 0, 0.2255], ["Ni", "1c", 0.5, 0.5, 0], ["Al", "1d", 0.5, 0.5, 0.5]], "relaxed_in": "r²SCAN", "starting_structure": "a calculated one from the Alexandria database"}, "values": {"magnetic_order": "ferrimagnetic", "kind_of_order_is_decided_in_this_method": false, "net_moment_μB_per_formula_unit": 0.16, "magnetisation_T": 0.031, "site_moments_μB": {"Ti": [0.56, -0.56], "Ni": 0.23}, "spin_polarisation_at_fermi_level_percent": 1, "list_of_orders": [{"order": "the ground state's order (spins opposed in half of the Ni–Ti pairs at 2.61 Å, none of the Ti–Ti pairs at 2.77 Å, all at 3.46 Å and all at 4.18 Å)", "energy_meV_per_magnetic_atom": -7.3}, {"order": "spins opposed in none of the Ni–Ti pairs at 2.61 Å, none of the Ti–Ti pairs at 2.77 Å, none at 3.46 Å and all at 4.18 Å (0.4 μB on Ni)", "energy_meV_per_magnetic_atom": -3.9}, {"order": "parallel spins (0.4 μB on Ti and 0.4 μB on Ni)", "energy_meV_per_magnetic_atom": 0}]}, "ground_state": {"method": "r²SCAN", "program": "dft", "energy_above_hull_meV_per_atom": 86}, "notes_on_the_results": {"notes": ["By their coarse meshes of k-points, the list's energies can be several meV off.", "Another structure of this formula, one from Alexandria in space group I4/mmm, lies 62 meV per atom below the crystal.", "The magnetic order is undecided, since most of the net moment is that of Ni spins, alone or in chains or layers, on which the other spins' couplings largely cancel, and no order was obtained that differs only in that these alternate. The values are for the one that ends lowest. Spins are parallel out to 2.76 Å, and opposed in all of the Ti–Ti pairs at 3.48 Å and in none at 3.91 Å.", "This is the lowest state found from 14 collinear starts. The list's distances and energies, per Ti, are from rougher runs with fewer k-points, on the structure relaxed from parallel spins. With the two compared states relaxed and with the full k-points, this state lies 6.3 meV per Ti below parallel spins. The list leaves out further states, from +11.0 up."]}}